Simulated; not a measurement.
{"formula": "La2S3", "space_group": "R-3c", "property": "spin–orbit splittings at the band edges", "method": {"name": "r²SCAN with spin–orbit coupling", "program": "dft", "known_error": "In our tests on 11 semiconductors with no atom heavier than tellurium, r²SCAN's split-off energies were typically 5% under the measured ones (in Carrier and Wei, arXiv:cond-mat/0403409), while its gaps are usually too narrow, and its spin splittings have had only one test against measurement (Sakano et al., arXiv:1205.3005)."}, "notes": ["The bands, and so the gap, were made self-consistent with spin–orbit coupling, with no atom moved.", "The crystal has an inversion, which with time reversal keeps every level twofold, so no band's spins are split.", "Coordinates of k are in the reciprocal axes of the conventional cell.", "The remaining notes are on the crystal's structure and ground state.", "The gap in r²SCAN+rVV10 is typically 20 to 30% too narrow, by our tests."], "structure": {"cell": {"a": 7.348, "c": 18.857}, "sites": [["La", "12c", 0, 0, 0.1435], ["S", "18e", 0.2915, 0, 0.25]], "relaxed_in": "r²SCAN+rVV10", "starting_structure": "a calculated one from the Alexandria database"}, "values": {"r²SCAN_gap_without_the_coupling_eV": 3.06, "r²SCAN_gap_with_the_coupling_eV": 3.06, "valence_top_at": "near k = (0.23, 0, 0.67)", "conduction_bottom_at": "near k = (0.29, 0.29, 0)", "valence_spin_splitting_meV": 0, "valence_spin_splitting_coefficient_α_eV_Å": 0, "conduction_spin_splitting_meV": 0, "conduction_spin_splitting_coefficient_α_eV_Å": 0}, "measured": ["Measured on La2S3 (phase not stated): band gap 2.77 eV.", "Measured on La2S3 (phase not stated): band gap 2.8 eV."], "ground_state": {"method": "r²SCAN+rVV10", "program": "dft", "energy_above_hull_meV_per_atom": 104, "magnetic_order": "none"}, "notes_on_the_results": {"notes": ["Without the coupling, neither edge is a threefold level that lies clear of the other bands, so no split-off energy is given.", "The remaining notes are on the crystal's structure and ground state.", "The crystal lies 104 meV per atom above another structure of this formula, a measured one (COD 1527122) in space group Pnma."]}, "run_times": {"this_property": ["r²SCAN single point, 2 runs (10 atoms): 6 s (3×3×3 k-mesh) and 15 s (5×5×5 k-mesh) on 4 vCPUs (Intel Xeon).", "r²SCAN single point with band energies, 3 runs (10 atoms, 3×3×3 k-mesh): from 10 s (bands at 19 k-points) to 21 s (bands at 36 k-points) on 4 vCPUs (Intel Xeon), summing to 49 s.", "r²SCAN+SOC single point with band energies (10 atoms, 3×3×3 k-mesh, with a search for the band edges over many further k-points): 9 s on 16 vCPUs (Intel Xeon).", "Together these used 7.1 vCPU-minutes."]}}